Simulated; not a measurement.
{"formula": "BiPO4", "space_group": "P2_1/m", "property": "spin–orbit splittings at the band edges", "method": {"name": "r²SCAN with spin–orbit coupling", "program": "dft", "known_error": "In our tests on 11 semiconductors with no atom heavier than tellurium, r²SCAN's split-off energies were typically 5% under the measured ones (in Carrier and Wei, arXiv:cond-mat/0403409), while its gaps are usually too narrow, and its spin splittings have had only one test against measurement (Sakano et al., arXiv:1205.3005)."}, "notes": ["The bands, and so the gap, were made self-consistent with spin–orbit coupling, with no atom moved.", "The crystal has an inversion, which with time reversal keeps every level twofold, so no band's spins are split.", "Coordinates of k are in the reciprocal axes of the conventional cell.", "The remaining notes are on the crystal's structure and ground state.", "With spin–orbit coupling a gap in r²SCAN is usually too narrow, so it needn't be nearer the real one than the gap without."], "caution": "The crystal's structure or ground state is in some doubt; see the notes after the results.", "structure": {"cell": {"a": 4.729, "b": 7.105, "c": 4.883, "beta": 96.7}, "sites": [["Bi", "2e", 0.1627, 0.25, 0.1398], ["P", "2e", 0.6933, 0.25, 0.6259], ["O", "2e", 0.3675, 0.25, 0.605], ["O", "2e", 0.7639, 0.25, 0.324], ["O", "4f", 0.1741, 0.5801, 0.2094]], "relaxed_in": "r²SCAN", "starting_structure": "a calculated one from the Materials Project"}, "values": {"r²SCAN_gap_without_the_coupling_eV": 4.54, "r²SCAN_gap_with_the_coupling_eV": 3.89, "valence_top_at": "near k = (0, 0.45, 0.5)", "conduction_bottom_at": "zone-boundary point k = (0, 0, 0.5)", "valence_spin_splitting_meV": 0, "valence_spin_splitting_coefficient_α_eV_Å": 0, "conduction_spin_splitting_meV": 0, "conduction_spin_splitting_coefficient_α_eV_Å": 0}, "measured": ["Measured: optical gap 4.2 eV (from a Tauc plot for an indirect gap, at an unstated temperature, by diffuse reflectance, on a powder)."], "ground_state": {"method": "r²SCAN", "program": "dft", "energy_above_hull_meV_per_atom": 0, "magnetic_order": "none"}, "notes_on_the_results": {"notes": ["Without the coupling, neither edge is a threefold level that lies clear of the other bands, so no split-off energy is given.", "The remaining notes are on the crystal's structure and ground state.", "The crystal's relaxation moved far from the starting structure.", "Without spin–orbit coupling, a wide gap in r²SCAN of an oxide of Bi is typically within about 10% of the measured edge of absorption."]}, "run_times": {"this_property": ["r²SCAN+SOC single point with band energies (12 atoms, 60 k-points, with a search for the band edges over many further k-points): 12 s on 16 vCPUs (AMD EPYC)."]}}